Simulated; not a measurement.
{"formula": "BaCa2MgSe4", "space_group": "Cmcm", "property": "electric field gradients and quadrupole couplings", "method": {"name": "r²SCAN+rVV10", "program": "dft", "known_error": "In our tests on 74 crystals, 83 quadrupole couplings of various elements lay typically 10% from the measured ones, and within 25% four times in five, though small ones can be far off."}, "notes": ["The gradients are for atoms at rest. Vzz is the tensor's principal value of largest size. A coupling is the size of eQVzz/h, for the isotope's tabulated quadrupole moment Q (Stone, IAEA, INDC(NDS)-0833, 2021). A site's number counts its element's sites in the structure's order.", "The remaining notes are on the crystal's structure and ground state.", "The gap in r²SCAN+rVV10 is typically 20 to 30% too narrow, by our tests."], "caution": "Some of these results are doubtful; see the notes after them.", "structure": {"cell": {"a": 4.264, "b": 14.36, "c": 14.544}, "sites": [["Ba", "4c", 0, 0.1194, 0.25], ["Ca", "8f", 0, 0.3714, 0.0494], ["Mg", "4c", 0, 0.8474, 0.25], ["Se", "4a", 0, 0, 0], ["Se", "4c", 0, 0.4451, 0.25], ["Se", "8f", 0, 0.2627, 0.6169]], "relaxed_in": "r²SCAN+rVV10", "starting_structure": "a calculated one from the Alexandria database"}, "values": {"sites": {"Ba": {"Vzz_1e21_V_per_m2": -2.92, "asymmetry": 0.68, "isotope": "137Ba", "quadrupole_coupling_size_MHz": 16.7, "highest_NQR_line_MHz": 8.95}, "Ca": {"Vzz_1e21_V_per_m2": 1.07, "asymmetry": 0.21, "isotope": "43Ca", "quadrupole_coupling_size_MHz": 1.06, "highest_NQR_line_MHz": 0.225}, "Mg": {"Vzz_1e21_V_per_m2": -0.119, "asymmetry": 0.99, "isotope": "25Mg", "quadrupole_coupling_size_MHz": 0.573, "highest_NQR_line_MHz": 0.152}, "Se1": {"Vzz_1e21_V_per_m2": 4.13, "asymmetry": 0.27}, "Se2": {"Vzz_1e21_V_per_m2": 5.75, "asymmetry": 0.58}, "Se3": {"Vzz_1e21_V_per_m2": 3.57, "asymmetry": 0.32}}}, "ground_state": {"method": "r²SCAN+rVV10", "program": "dft", "energy_above_hull_meV_per_atom": 48, "magnetic_order": "none"}, "notes_on_the_results": {"notes": ["Where the asymmetry is near 1, Vzz's sign and axis say little."]}, "run_times": {"this_property": ["r²SCAN+rVV10 single point with electric field gradients (16 atoms, 96 k-points): 13 s on 16 vCPUs (AMD EPYC)."]}}